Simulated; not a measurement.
{"property": "core-level binding energies and their shifts (XPS)", "surface": "Ru(0001), with a quarter layer of O in hcp hollows (2×2)", "species": "GaCl3 (gallium trichloride), adsorbed whole. 1 of its Cl is bonded to 1 Ru of the surface; its Ga is bonded to 1 O of the surface.", "structure_from": "r²SCAN+rVV10 in our DFT code relaxed it, after a search with a learned potential. It's the lowest structure found in which the adsorbate stays whole, but the search also met a lower product of a reaction. In that functional it lies at -2.11 eV from the clean slab and the free adsorbate.", "series": ["Core levels after adsorption of compounds of Ga on Ru(0001), with a quarter layer of O in hcp hollows (2×2), changing the ligands", "Core levels after adsorption of the compounds MCl3 on Ru(0001), with a quarter layer of O in hcp hollows (2×2), changing the central atom M", "Core levels after adsorption of GaCl3 on the metals, nitrides and oxides that meet in selective deposition, changing the surface", "Core levels after adsorption of GaCl3 on Ru(0001), changing how the surface is ended"], "slab": "The slab was cut from the bulk crystal, with 4 atomic layers. The lowest 2 are held at the bulk's places. Here its cell has 64 Ru, 4 O, Ga and 3 Cl in all, on 1.01 nm², which makes 0.99 of the added species per nm².", "definition": "A binding energy is the energy that takes one electron out of that atom's core shell, with the other electrons relaxed and the nuclei held, as in the main line of an X-ray photoelectron spectrum (XPS). It counts from the Fermi level. For a shift from a gas, the clean face's work function is added. A shift is this line less the other, so that a positive one is a higher binding energy. Its initial-state part is the change in the depth of the shell's Kohn–Sham level without a hole, and its final-state part is the rest, which is negative where the hole is better screened. Satellites, multiplets and vibrations are left out.", "method": "Plane-wave PAW DFT in VASP 6.6.1, in r²SCAN, RPBE and PBEsol, all on that one structure, with a cutoff of 450 eV, real-space projectors, Gaussian smearing of 0.15 eV, a shifted 3×3 mesh, and the Coulomb kernel cut off across the vacuum. The PAW files are Ru, O, Ga_d and Cl_GW. Each energy is the difference of two self-consistent total energies, with and without the hole (ΔSCF). The hole is spherical and has no spin, and the rest of the core is frozen. The runs have no spin. The electron goes to the Fermi level. Our own classical correction, for a charge and its mirror image with the calculated dipole, takes out the repulsion of the hole's periodic images. Charges are Bader's, from critic2, and count the hole's own. They're only a rough guide to a shift, since a hole makes its atom's basin swell, and the border between two atoms of one element moves easily. So a species' gain of Bader electrons overstates what the hole draws from the slab, most of all where its atom is bonded to the surface. A bond here is a distance within about 0.4 Å of the sum of two covalent radii.", "scale": "The calculation gives only differences, so each functional is made to match one measured line of each element, which no shift depends on: Ga 2p3/2 at 1116.4 eV from the Fermi level in gallium (as given by the X-Ray Data Booklet); Cl 2p3/2 at 207.39 eV in HCl gas (as given by Beach, 1985); Ru 3d5/2 at 280 eV from the Fermi level in ruthenium (as given by the X-Ray Data Booklet); O 1s at 539.9 eV in H2O gas (as given by Ozaki et al., 2016).", "known_errors": "Our lab check was on faces of metals, clean and with atoms or small molecules. r²SCAN missed 19 measured shifts of the substrate's own top atoms by 0.07 eV on average, or 20% of their mean size (RPBE by 0.06 eV and PBEsol by 0.06 eV), and by 0.1 at most, and had the right sign in 15 of the 15 of 0.2 eV or more. It missed 34 binding energies by 0.20 eV on average, or 0.05% (RPBE by 0.26 eV and PBEsol by 0.27 eV), and by 0.7 at most. In a change of those from one species or surface to another it missed by 0.29 eV, or 23% of the changes' mean size. That met our own marks. It had no case like this one, with such a species on this sort of substrate, so these values' errors may be larger. The scale of Ga is set in a metallic crystal, and carries over to other materials less well. On such scales r²SCAN's binding energies of gases were off from measurements by -0.1 to +0.1 eV for Sn, -1.2 to -0.3 eV for Ti, -1.1 to -0.3 eV for Cr, +0.3 to +0.4 eV for Fe and +0.2 to +0.9 eV for Co (at most 0.3%), and no other element was tested. A distance between such a line and another element's has that error too, and shifts between like compounds should be surer. On the molecules by which we chose the PAW files, r²SCAN's shifts differed on average from those of all-electron PySCF, whose whole core relaxes, by 0.04 eV for Ga (2%; 4 molecules; 0.29 eV in the final-state part alone), 0.09 eV for Cl (3%; 7 molecules; 0.03 eV in the final-state part alone), 0.34 eV for Ru (5%; 3 molecules; 0.07 eV in the final-state part alone) and 0.03 eV for O (2%; 8 molecules; 0.05 eV in the final-state part alone). In tests on Al, Cu or Ru, a line moved by 0.02 eV on average and 0.07 at most with the holes twice as far apart, at the same coverage (6 holes, in PBEsol); by 0.01 eV on average and 0.02 at most with a finer k-mesh (6 holes, in PBEsol); by 0.04 eV on average and 0.14 at most with a cutoff of 600 eV and exact projectors (6 holes, in r²SCAN). At the top of a tall species the holes' distance moved one by 0.11 eV. No thicker slab of a metal was tested. No shift of a surface species from a free molecule was checked against measurements, and such a one also has the error of the face's vacuum level. The lines are for this coverage, and include the field of the species in the other cells. In three PBEsol tests outside metals, a quarter of the coverage moved a line by 0.14 to 0.37 eV, or 14 to 27% of the species' change to the vacuum level. A line also depends on its structure: bonds 0.02 Å shorter moved one molecule's Hf 4f by 0.22 eV.", "substrate": {"about": "Its own lines are of a hole in a supercell of 96 atoms of the bulk crystal, at the slab's calculated lattice. The scales' crystals have lattices of their own, so even a pure metal's line can differ a little from the one that sets its scale.", "binding_energy_eV": {"Ru 3d5/2": {"r²SCAN": 279.99, "RPBE": 280.0, "PBEsol": 279.99}}, "clean_face's_work_function_eV": {"r²SCAN": 5.21, "RPBE": 5.02, "PBEsol": 5.3}, "work_function_with_the_species_in_r²SCAN_eV": 5.74}, "lines": [{"line": "Ga 2p3/2", "atom": "Ga1", "which_is": "Ga in GaCl3, bonded to 3 Cl, and to O of the surface", "atoms_like_it_with_itself": 1, "bond_lengths_ang": {"Cl": [2.12, 2.13, 2.29], "surface O": [1.9]}, "height_over_the_clean_face's_outermost_heavy_atom_ang": 1.9, "binding_energy_eV": {"r²SCAN": 1117.92, "RPBE": 1117.76, "PBEsol": 1117.66}, "in_r²SCAN": {"bader_charge_without_and_with_the_hole_e": [1.66, 1.86], "species'_gain_of_bader_electrons_with_the_hole": 0.6, "correction_for_the_hole's_images_already_included_eV": -0.05}}, {"line": "Cl 2p3/2", "atom": "Cl2", "which_is": "Cl in GaCl3, bonded to Ga, and to Ru of the surface", "atoms_like_it_with_itself": 1, "bond_lengths_ang": {"Ga": [2.29], "surface Ru": [2.48]}, "height_over_the_clean_face's_outermost_heavy_atom_ang": 1.3, "binding_energy_eV": {"r²SCAN": 198.78, "RPBE": 198.81, "PBEsol": 198.8}, "in_r²SCAN": {"bader_charge_without_and_with_the_hole_e": [-0.53, 0.01], "species'_gain_of_bader_electrons_with_the_hole": 0.41, "correction_for_the_hole's_images_already_included_eV": -0.05}}, {"line": "Cl 2p3/2", "atom": "Cl3", "which_is": "Cl in GaCl3, bonded to Ga", "atoms_like_it_with_itself": 2, "bond_lengths_ang": {"Ga": [2.12]}, "height_over_the_clean_face's_outermost_heavy_atom_ang": 2.8, "binding_energy_eV": {"r²SCAN": 198.73, "RPBE": 198.77, "PBEsol": 198.68}, "in_r²SCAN": {"bader_charge_without_and_with_the_hole_e": [-0.56, 0.09], "species'_gain_of_bader_electrons_with_the_hole": 0.41, "correction_for_the_hole's_images_already_included_eV": -0.19}}, {"line": "Ru 3d5/2", "atom": "Ru4", "which_is": "surface Ru bonded to 9 Ru, and to Cl of the species", "atoms_like_it_with_itself": 1, "bond_lengths_ang": {"Ru": "2.58 to 2.73", "species Cl": [2.48]}, "height_over_the_clean_face's_outermost_heavy_atom_ang": -1.2, "binding_energy_eV": {"r²SCAN": 279.66, "RPBE": 279.69, "PBEsol": 279.71}, "shifts": [{"from": "the substrate's own line", "eV": {"r²SCAN": -0.34, "RPBE": -0.31, "PBEsol": -0.28}, "initial-state_part_in_r²SCAN_eV": -0.31, "final-state_part_in_r²SCAN_eV": -0.03}], "in_r²SCAN": {"bader_charge_without_and_with_the_hole_e": [0.1, -0.19], "correction_for_the_hole's_images_already_included_eV": 0.0}}, {"line": "O 1s", "atom": "O5", "which_is": "surface O bonded to 3 Ru, and to Ga of the species", "atoms_like_it_with_itself": 1, "bond_lengths_ang": {"Ru": [2.08, 2.08, 2.1], "species Ga": [1.9]}, "height_over_the_clean_face's_outermost_heavy_atom_ang": 0.1, "binding_energy_eV": {"r²SCAN": 530.78, "RPBE": 530.82, "PBEsol": 531.06}, "in_r²SCAN": {"bader_charge_without_and_with_the_hole_e": [-1.08, -0.75], "correction_for_the_hole's_images_already_included_eV": -0.01}}], "agreement_of_the_functionals": {"shifts_whose_sign_they_agree_on": 1, "shifts_whose_sign_they_disagree_on": 0, "their_mean_span": "0.06 eV, or 18% of the shifts' mean size"}, "clean_face's_top_atoms'_binding_energies_in_r²SCAN_eV": ["O bonded to 3 Ru, 0.0 Å deep: 530.12", "Ru bonded to O and 9 Ru, 1.1 Å deep: 280.10", "Ru bonded to 9 Ru, 1.2 Å deep: 279.49", "Ru bonded to 12 Ru, 3.2 Å deep: 280.20"], "structure": {"about": "In Å, with z along the outward normal. The atoms with lines are numbered, and the rest of the species and the slab's nearest atoms follow.", "cell_ang": [[10.788, 0.0, 0.0], [-5.394, 9.343, 0.0], [0.0, 0.0, 21.0]], "atoms": ["Ga1 0.00 0.00 0.00", "Cl2 1.95 1.06 -0.58", "Cl3 0.43 -1.85 0.94", "Ru4 2.03 1.10 -3.05", "O5 -0.59 -0.42 -1.75", "Cl -1.41 1.42 0.73", "Ru 0.79 -1.28 -3.03", "Ru -0.66 1.21 -3.04", "Ru -2.06 -1.26 -3.00", "Ru 2.06 -0.46 -5.10", "Ru 0.69 1.91 -5.10", "Ru 3.42 1.90 -5.08", "Ru 3.33 -1.27 -3.01", "Ru 0.62 3.42 -3.01", "Ru 4.76 1.21 -3.01", "Ru 3.49 3.41 -3.00", "O 2.05 4.24 -1.89", "O 4.76 -0.46 -1.89", "Ru -0.64 -0.44 -5.14", "Ru -0.64 -3.54 -3.10", "Ru -3.33 1.11 -3.10"]}, "run_times": ["the ground state of a slab in VASP, in PBEsol and then RPBE and then r²SCAN (72 atoms): 1,012 s on 16 vCPUs (AMD EPYC).", "a core hole of a slab in VASP, in PBEsol and then RPBE and then r²SCAN, 5 runs (72 atoms): 1,170 to 2,110 s each on 16 vCPUs (AMD EPYC, Intel Xeon)."]}